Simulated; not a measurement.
{"formula": "SrUF6", "space_group": "Fm-3m", "property": "magnetic ordering temperature, exchange couplings and magnons", "method": {"name": "r²SCAN+U (U = 1 eV on uranium) fit to collinear orders' energies, with a classical Monte Carlo", "program": "The DFT code and UppASD 6.0.2", "known_error": "Our tests had too few crystals with such spins to give its error."}, "notes": ["These values belong to the calculated collinear order, which may well not be the real one, and another order would have others.", "The couplings are from the energies of collinear orders, with the relaxed crystal held. 10 runs were made, in cells of up to 32 atoms. The k-meshes have 12 to 36 points. The order's distortion, which is averaged out of the structure, is left out of these runs too. It lowers the calculated order, so the model can understate that order's stability and its ordering temperature.", "The remaining notes are on the crystal's structure and ground state.", "The ground state's moments on uranium are the spins alone, without the orbital moments that spin–orbit coupling brings. The real moments on uranium, and their order, may be quite different, or they may vanish.", "An order of f orbitals can distort a crystal far more here than it really does.", "In our tests on UO₂, CeO₂ and CeF₃, the gap in r²SCAN+U was about 1 to 3 eV too narrow (against the measured gaps in Chen and Kaltsoyannis, J. Phys. Chem. C 126, 11426, 2022; Lukens et al., Chemical Science, 2023; and Itoh et al., Journal of Luminescence, 2009).", "With spin–orbit coupling a gap in r²SCAN+U is usually too narrow, so it needn't be nearer the real one than the gap without.", "r²SCAN+U can choose the wrong magnetic order, or give one to a crystal that really has none."], "caution": "Some of these results are doubtful; see the notes after them.", "values": {"curie_temperature_K": null}, "structure": {"cell": {"a": 9.212}, "sites": [["Sr", "4a", 0, 0, 0], ["U", "4b", 0.5, 0.5, 0.5], ["F", "24e", 0.2624, 0, 0]], "relaxed_in": "r²SCAN+U (U = 1 eV on uranium)", "starting_structure": "a calculated one from the Alexandria database"}, "ground_state": {"method": "r²SCAN+U", "program": "dft", "energy_above_hull_meV_per_atom": 98, "magnetic_order": "ferromagnetic", "kind_of_order_is_decided_in_this_method": false}, "notes_on_the_results": {"notes": ["The fit is too poor for any of the figures below to be given as a value. Such a misfit comes from couplings of more than two spins, from orbitals that are filled differently in different orders, or from longer couplings than could be fitted.", "They are fitted to E = −Σ J e·e over pairs of unit vectors, so a positive J favours parallel spins. There are 2 couplings, out to 9.2 Å, which take in those of longer bonds. The fit misses the energies by 0.00 meV per spin, where those energies span 0.00 meV per spin. The spins are U 2.0 μB, by the orders' net moments. Spin–orbit coupling is left out, and the functional describes the f moments of U badly, so what follows may be far from the truth.", "No coupling reaches 0.01 meV, so its spins are as good as free, and there are no values.", "The remaining notes are on the crystal's structure and ground state.", "The magnetic order is undecided, since the lowest states are too close to rank with confidence.", "An order of the f orbitals strains the crystal by up to 2.0% and shifts atoms by up to 0.02 Å, which is averaged out in the structure that is given."]}, "run_times": {"this_property": ["r²SCAN+U single point, 8 runs (spin-polarised): from 48 s (16 atoms, 36 k-points) to 3.5 min (32 atoms, 16 k-points) on 4 vCPUs (Intel Xeon), summing to 15 min.", "r²SCAN+U single point, 2 runs (32 atoms, 12 k-points, spin-polarised): 19 to 28 s each on 16 vCPUs.", "Together these used 73 vCPU-minutes."]}}